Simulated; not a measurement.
{"formula": "Sr2Ca2SbAsO", "space_group": "I4mm", "property": "band gap", "method": {"name": "HSE06, without phonons or spin–orbit coupling, but for the values that name the coupling", "program": "dft", "known_error": "In our tests on 150 semiconductors to which it gave 1 to 4 eV, HSE06 missed the measured gap by 0.3 eV on average, and was up to about 1 eV too narrow in ionic ones."}, "notes": ["The change that spin–orbit coupling makes to the gap is from HSE06 made self-consistent with it.", "In our tests on 16 gaps under 4 eV, HSE06 with the coupling was 0.2 eV narrower than measured on average, and it can be 1 eV narrower in an ionic crystal.", "Coordinates of k are in the reciprocal axes of the conventional cell."], "values": {"band_gap_eV": 1.57, "gap_type": "indirect", "valence_top_at": "Γ", "conduction_bottom_at": "zone-boundary point k = (0, 0, 1)", "least_direct_gap_eV": 1.62, "least_direct_gap_at": "zone-boundary point k = (0, 0, 1)", "band_gap_with_spin_orbit_eV": 1.4, "least_direct_gap_with_spin_orbit_eV": 1.44}, "structure": {"cell": {"a": 4.679, "c": 16.557}, "sites": [["Sr", "2a", 0, 0, 0], ["Sr", "2a", 0, 0, 0.3387], ["Ca", "4b", 0, 0.5, 0.1601], ["Sb", "2a", 0, 0, 0.7981], ["As", "2a", 0, 0, 0.5336], ["O", "2a", 0, 0, 0.1564]], "relaxed_in": "r²SCAN+rVV10", "starting_structure": "a calculated one from the Open Quantum Materials Database"}, "ground_state": {"method": "r²SCAN+rVV10", "program": "dft", "energy_above_hull_meV_per_atom": 8, "band_gap_eV": 1.29, "band_gap_with_spin_orbit_eV": 1.14, "magnetic_order": "none"}, "run_times": {"this_property": ["HSE06 single point with band energies, 2 runs (7 atoms, bands at 1 k-point): 11 s (25 k-points) and 28 s (147 k-points) on 16 vCPUs (AMD EPYC).", "HSE06+SOC single point with band energies (7 atoms, 25 k-points, bands at 1 k-point): 57 s on 16 vCPUs (AMD EPYC).", "Together these used 26 vCPU-minutes."]}}